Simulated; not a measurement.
{"formula": "K2CdO2", "space_group": "Pbcn", "property": "point defect", "of": {"defect": "Cr on Cd's site"}, "method": {"name": "r²SCAN supercell at one k-point, searched from several starting structures in PBEsol, corrected for its size, and set against HSE06's band edges", "program": "VASP 6.6.1, with our DFT code for the band edges and the permittivity, and pydefect 0.10.1 for the correction", "known_error": "Twenty-nine levels of Ti to Cu, nearly all in tetrahedral semiconductors, were 0.2 eV from measured ones on average, but both in gaps of over 3.5 eV were 0.8 too high; formation energies were 0.5 eV off for Schottky and Frenkel pairs, nearly all in halides, and a like calculation of neutral oxygen vacancies was 0.8 eV off."}, "notes": ["Charges from +4 to 0 were calculated, in a supercell of 80 atoms whose images lie 12.3 Å apart. There, at one mean-value k-point, away from Γ, VASP relaxed 32 defect structures with PBEsol, and then, with r²SCAN, the best at each charge that the defect held. A relaxation stops, often at its first step in the second functional, once it is predicted to gain under 4 meV more in the first or 8 meV in the second, and that gain is counted. One that runs out of steps may have up to 50 meV left. The size correction (after Kumagai and Oba) uses a static permittivity of 8.4 to 11.5 by axis.", "Only the nearest neighbours are listed, so longer bonds may be left out.", "The remaining notes are on the crystal's structure and ground state.", "The gap of an oxide of Zn, Cd, In or tetravalent Sn in r²SCAN is often half the real one."], "caution": "Some of these results are doubtful; see the notes after them.", "values": {"stable_charges": null, "transition_levels": null, "formation_energy_with_fermi_level_at_valence_band_top_eV": null, "formation_energy_with_fermi_level_in_mid_gap_eV": null}, "structure": {"cell": {"a": 9.974, "b": 6.173, "c": 6.196}, "sites": [["K", "8d", 0.1554, 0.102, 0.1087], ["Cd", "4c", 0, 0.5388, 0.25], ["O", "8d", 0.0992, 0.3003, 0.4794]], "relaxed_in": "r²SCAN", "starting_structure": "a measured one from the Crystallography Open Database"}, "ground_state": {"method": "r²SCAN", "program": "our DFT code", "energy_above_hull_meV_per_atom": 0, "magnetic_order": "none"}, "notes_on_the_results": {"notes": ["The band edges are HSE06's, by our DFT code, 2.7 eV apart. Aligned by the mean electrostatic potential, HSE06's valence-band top lies 0.67 eV below r²SCAN's, and its conduction-band bottom 0.25 eV above r²SCAN's, whose gap is 1.81 eV with the supercell's settings. Unless it is said below, a deep level stays put while those edges move, so its depth changes by that edge's shift.", "The defect's levels aren't settled, since at a charge of +4, +3 and +2 a run didn't finish or didn't settle.", "The study goes on without counting those runs of the defect, so none of the numbers below is settled. As the Fermi level rises through the gap, the defect's charge goes from +3 to +2, then +1, then 0. (+3/+2) lies 0.25 eV above the valence-band top and 2.48 eV below the conduction-band bottom. (+2/+1) lies 1.91 eV above the valence-band top and 0.82 eV below the conduction-band bottom. (+1/0) lies 2.42 eV above the valence-band top and 0.31 eV below the conduction-band bottom.", "At a charge of +3, with one unpaired electron and 87% of the atoms' spin on one Cr, it has 4 O at 1.68 to 1.73 Å, where Cd had 4 O at 2.19 to 2.27 Å. At a charge of +2, with two unpaired electrons and 94% of the atoms' spin on one Cr, it has 4 O at 1.76 to 1.80 Å, where Cd had 4 O at 2.19 to 2.27 Å. At a charge of +1, with three unpaired electrons and 90% of the atoms' spin on one Cr, it has 4 O at 1.85 to 1.89 Å, where Cd had 4 O at 2.19 to 2.27 Å. At a charge of 0, with two unpaired electrons and 94% of the atoms' spin on one Cr, it has 4 O at 1.71 to 1.85 Å, where Cd had 4 O at 2.19 to 2.27 Å, and lies 0.3 Å off the site, and 2 O atoms have moved 1.0 to 1.3 Å off their sites.", "Formation energy, not settled: 0.63 eV with the Fermi level in mid-gap (−2.35 eV at the valence-band top and 2.23 eV at the conduction-band bottom), under the conditions of growth that favour the defect most, with chemical potentials, counted from the elements at 0 K, of −3.92 eV for Cr and −0.06 eV for Cd, in equilibrium with solid K₆CdO₄ from the Materials Project, solid KCd₁₃ from the Materials Project and solid K₃CrO₄ from Alexandria. Where the energy is below zero, the defect would form until it had moved the Fermi level.", "At a charge of +1 the defect can capture a hole from the valence-band top, which frees 1.91 eV. Its luminescence isn't settled, since its levels aren't, so these numbers are only for information. The atoms then move, by 2.3 amu^½ Å in mass-weighted distance, and give 0.88 eV to phonons, so the emission peaks at 1.02 eV. Of that relaxation, 0.26 eV is the correction for the cell's size, mostly for the ions' polarisation beyond it. The motion and its forces are only those within the cell. By the forces that set off that motion, the phonons' mean energy is 59 meV, and so the Huang–Rhys factor is 15. That makes the band 0.54 eV wide at half its height in the cold, and 0.60 eV at 300 K. The two states' parabolas cross 0.30 eV up, which is the classical barrier to capture without light. Any error in HSE06's gap passes into these energies.", "At a charge of +4, +3 and +2 at least one starting structure didn't settle, or rearranged the whole cell, and is left out. Where Cr has a partly filled d or f shell, its levels are less sure, since r²SCAN misplaces such a shell. At a charge of +4 a state with two unpaired electrons lay lowest in PBEsol, but had some of its charge in a band. So the one that was kept, with no unpaired electrons, may be an excited state, and that charge more stable than it seems. No run was made at a negative charge, since the search stops where PBEsol shows no level of the defect's own for more electrons, so such a state isn't ruled out. That near the valence-band top, and at so high a charge, (+3/+2) may not lie in the gap at all, given the error of the correction for the cell's size.", "The remaining notes are on the crystal's structure and ground state.", "Learned potentials relaxed some other structures of this formula and put them higher, and DFT didn't calculate them, so one may still be lower."]}, "run_times": {"this_property": ["Our DFT code, r²SCAN single point (20 atoms, 24 k-points): 21 s on 4 vCPUs (Intel Xeon).", "Our DFT code, HSE06 single point (20 atoms, 24 k-points): 69 s on 16 vCPUs (AMD EPYC).", "Our DFT code, r²SCAN single point with band energies (20 atoms, 75 k-points, bands at 4 k-points): 37 s on 4 vCPUs (Intel Xeon).", "Our DFT code, r²SCAN DFPT Γ-point phonons, permittivity and Born charges with their ground state (20 atoms, 36 k-points, further k-points of its own for the field's response): 97 s on 16 vCPUs (AMD EPYC).", "pydefect, finite-size charge corrections, 26 runs: 2 to 4 s each on 4 vCPUs, summing to 62 s.", "Its runs, timed or not, include those on the perfect crystal, and any on an element, but not those behind its hull of competing phases."]}}